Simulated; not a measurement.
{"formula": "ZnSnP4O12", "space_group": "C2/c", "property": "effective masses", "method": {"name": "r²SCAN without spin–orbit coupling or phonons, as the bare bands' conductivity masses, averaged over each edge's carriers at 300 K", "program": "The DFT code and BoltzTraP2 26.3.1", "known_error": "We have no test on bands as narrow as its holes', whose masses depend strongly on the functional, and whose real carriers often hop as small polarons, while in our tests the electrons' masses of 12 semiconductors were 8% off HSE06's."}, "notes": ["A carrier's mass is the harmonic mean over directions.", "The distance to the next band is the least at one k-point, among the states within 0.1 eV of the edge.", "A density-of-states mass gives the effective density of states at 300 K, and can lie under the conductivity mass where a band isn't parabolic.", "Spin–orbit coupling on its heavy atoms can change the masses markedly.", "Coordinates of k are in the reciprocal axes of the conventional cell.", "The remaining notes are on the crystal's structure and ground state.", "The gap in r²SCAN is typically 20 to 30% too narrow, by our tests."], "structure": {"cell": {"a": 12.446, "b": 8.534, "c": 10.664, "beta": 119.88}, "sites": [["Zn", "4e", 0, 0.5152, 0.25], ["Sn", "4c", 0.25, 0.25, 0], ["P", "8f", 0.0089, 0.2466, 0.4845], ["P", "8f", 0.1879, 0.003, 0.6822], ["O", "8f", 0.0221, 0.2941, 0.9013], ["O", "8f", 0.047, 0.3664, 0.4145], ["O", "8f", 0.1102, 0.1579, 0.1408], ["O", "8f", 0.1098, 0.1097, 0.5422], ["O", "8f", 0.1935, 0.4643, 0.8154], ["O", "8f", 0.1912, 0.0677, 0.8121]], "relaxed_in": "r²SCAN", "starting_structure": "a calculated one from the Materials Project"}, "values": {"electron_mass_mₑ": 1.8, "electron_masses_by_direction_mₑ": {"at 2° from the normal to the bc plane": 1.2, "at 2° from c": 2.3, "along b": 2.6}, "electron_density_of_states_mass_mₑ": 2.7, "effective_density_of_conduction_states_at_300_K_per_cm3": 1.1e+20, "conduction_bottom_at": "near k = (0.63, 0, −0.54)", "distance_to_the_next_conduction_band_eV": 0.12, "hole_mass_mₑ": 9.4, "hole_masses_by_direction_mₑ": {"at 7° from c": 5.4, "along b": 11, "at 7° from the normal to the bc plane": 24}, "hole_density_of_states_mass_mₑ": 7.4, "effective_density_of_valence_states_at_300_K_per_cm3": 5e+20, "valence_top_at": "Γ", "distance_to_the_next_valence_band_eV": 0.0}, "ground_state": {"method": "r²SCAN", "program": "dft", "energy_above_hull_meV_per_atom": 82, "magnetic_order": "none"}, "run_times": {"this_property": ["r²SCAN single point with band energies, 6 runs (36 atoms, 18 k-points): from 18 s (bands at 19 k-points) to 1.7 min (bands at 320 k-points) on 16 vCPUs (Intel Xeon), summing to 5.7 min.", "r²SCAN single point with band energies (36 atoms, 18 k-points, bands at 1 k-point): 10 s on 4 vCPUs (Intel Xeon).", "BoltzTraP2, band interpolation and Boltzmann transport (36 atoms, 5 bands, 540 irreducible k-points): 21 s on 4 vCPUs (AMD EPYC).", "Together these used 93 vCPU-minutes."]}}